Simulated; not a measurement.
{"formula": "Y2AsSe", "space_group": "P4/mmm", "property": "relaxed structure and formation energy", "method": {"name": "r²SCAN", "program": "dft", "known_error": "On compounds other than oxides and halides in our tests, it missed measured formation enthalpies by 0.06 eV per atom and volumes by 1.6% on average. Its competing phases and elements may have used any of our builds. Put on one zero, their energies agreed within 0.13 meV per atom in nine of ten, but about one magnetic run in fifty ended in another state."}, "notes": ["A learned potential took the relaxation's first steps, and DFT finished it. No distortion of lower symmetry was looked for, except any that an order of spins or orbitals brings, so the crystal may be unstable against one.", "The hull is built from a list of measured and predicted phases of these elements, in the same method. Most of those were relaxed by a learned potential and then loosely by DFT, which in a few left the potential's cell as it was.", "In our tests the cohesive energies of 22 transition metals missed by 0.4 eV per atom on average, and a compound carries its elements' errors in proportion.", "The states at the Fermi level are averaged over about 0.1 eV.", "A label such as Y1 counts that element's sites, in the structure's order.", "The formation energy is relative to hcp Y (ferromagnetic in r²SCAN, unlike the real metal; the moments lower that metal by about 40 meV per Y atom), black As (not its usual form) and trigonal Se."], "values": {"formation_energy_eV_per_atom": -1.974, "energy_above_hull_meV_per_atom": 10, "cohesive_energy_eV_per_atom": 5.38, "band_gap_eV": 0.0, "states_at_fermi_level_per_eV_per_atom": 0.31, "unenhanced_sommerfeld_coefficient_mJ_per_K2_per_mol_of_atoms": 0.72, "density_g_per_cm3": 5.69, "volume_Å3_per_atom": 24.22, "magnetic_order": "none", "dimensions_of_bonding": 3, "is_polar": false, "nearest_neighbours_Å": {"Y–As": 2.89, "Y–Se": 2.89}, "neighbours": {"Y1": "2 As at 2.89 Å and 4 Se at 2.89 Å [YAs₂Se₄ octahedron]", "Y2": "2 Se at 2.89 Å and 4 As at 2.89 Å [YSe₂As₄ octahedron]", "As": "6 Y at 2.89 Å", "Se": "6 Y at 2.89 Å"}, "lowest_mixture_of_other_formulas": [{"formula": "Y8As3Se5", "space_group": "R-3m", "share_of_atoms": 0.571, "formation_energy_eV_per_atom": -1.996, "structure_is_by_analogy": true}, {"formula": "Y3As2Se", "space_group": "Immm", "share_of_atoms": 0.429, "formation_energy_eV_per_atom": -1.952, "structure_is_from": "OQMD"}], "energy_above_that_mixture_meV_per_atom": 3}, "structure": {"cell": {"a": 4.094, "c": 5.781}, "sites": [["Y", "1a", 0, 0, 0], ["Y", "1d", 0.5, 0.5, 0.5], ["As", "1b", 0, 0, 0.5], ["Se", "1c", 0.5, 0.5, 0]], "relaxed_in": "r²SCAN", "before_relaxation": {"source": "a calculated one, made by putting other elements into a structure from the Materials Project or the Crystallography Open Database and relaxing it with the learned potential PET-OMat", "space_group": "P4/mmm", "cell": {"a": 4.103, "c": 5.789}, "sites": [["Y", "1a", 0, 0, 0], ["Y", "1d", 0.5, 0.5, 0.5], ["As", "1b", 0, 0, 0.5], ["Se", "1c", 0.5, 0.5, 0]]}}, "notes_on_the_results": {"notes": ["Through its 2 As and 4 Se, Y1 shares edges with 12 Y, and corners with 6 Y (Y–As/Se–Y 180°). Through its 4 As and 2 Se, Y2 shares edges with 12 Y, and corners with 6 Y (Y–Se/As–Y 180°).", "The crystal lies 10 meV per atom above another structure of this formula, one built by analogy with a form of Sm₂AsSe, in space group R-3m. That structure has a formation energy of −1.984 eV per atom and 24.4 Å³ per atom, and is listed with 4 atoms in its primitive cell. On its own mesh of k-points, that structure's gap is zero in r²SCAN.", "The relaxed crystal is itself among the listed phases, one built by analogy with a form of Sm₂AsSe.", "No lower state came from starting with parallel spins."]}, "run_times": {"relaxation_and_ground_state": ["r²SCAN single point, 4 runs (4 atoms): from 3 s (96 k-points, spin-polarised) to 9 s (360 k-points, spin-polarised, light settings) on 4 vCPUs, summing to 22 s.", "r²SCAN relaxation, 2 runs (4 atoms, 4 steps): 8 s (392 k-points) and 15 s (2,048 k-points) on 4 vCPUs (Intel Xeon 6975P-C).", "r²SCAN single point with band energies (4 atoms, 490 k-points, bands at 205 k-points): 7 s on 4 vCPUs (AMD EPYC 9R45).", "Together these used 3.5 vCPU-minutes."]}}